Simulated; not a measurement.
{"formula": "SrH2", "space_group": "Pnma", "property": "relaxed structure and ground state", "method": {"name": "RPBE", "program": "dft", "in_general": "The crystal is relaxed with density functional theory in a plane-wave PAW code, using RPBE, a GGA functional, with spin. DFT starts from a learned potential's guess (PET-MAD or PET-OMat) where that lies near the starting structure, and from the starting structure too where the guess goes far. A few collinear magnetic orders are tried wherever a moment survives, and the relaxation keeps the starting symmetry unless such an order lowers it. All this is at 0 K, for perfectly ordered crystals, without zero-point energy, spin–orbit coupling, a Hubbard U or long-range dispersion forces."}, "structure": {"cell": {"a": 6.472, "b": 3.917, "c": 7.396}, "sites": [["Sr", "4c", 0.2394, 0.25, 0.1096], ["H", "4c", 0.3564, 0.25, 0.4271], ["H", "4c", 0.4742, 0.25, 0.8248]], "relaxed_in": "RPBE", "starting_structure": "a measured one, of the deuterated compound, from the Crystallography Open Database", "before_relaxation": {"space_group": "Pnma", "cell": {"a": 6.361, "b": 3.857, "c": 7.303}, "sites": [["Sr", "4c", 0.2393, 0.25, 0.1105], ["H", "4c", 0.37, 0.25, 0.42], ["H", "4c", 0.45, 0.25, 0.83]]}}, "values": {"volume_Å3_per_atom": 15.63, "density_g_per_cm3": 3.18, "formation_energy_eV_per_atom": -0.463, "band_gap_eV": 3.31, "least_direct_gap_eV": 3.97, "magnetic_order": "none"}, "measured": ["Measured at 293 K: a = 6.361 Å, b = 3.857 Å and c = 7.303 Å (European Journal of Solid State and Inorganic Chemistry 33, 453, 1996; COD 4030810). That crystal had deuterium in place of hydrogen. The relaxed volume is 4.6% larger. In the measured cell, the relaxed fractional coordinates put every atom but H within 0.01 Å of its measured place, and every H within 0.16 Å."], "notes_on_the_results": {"notes": ["Relaxed SrH₂: space group Pnma, 12 atoms in the primitive cell, 15.63 Å³ per atom, 3.18 g/cm³", "Neighbours: Sr has 9 H at 2.46 to 2.88 Å. H1 has 4 Sr (2 at 2.46, 1 at 2.47 and 1 at 2.49 Å). H2 has 5 Sr (1 at 2.60, 2 at 2.74 and 2 at 2.88 Å). The shortest Sr–Sr distance is 3.84 Å.", "DFT ends in this structure both from the starting structure and from a learned potential's guess.", "Formation energy: −0.463 eV per atom, from fcc Sr (space group Fm-3m, ferromagnetic in RPBE, unlike the real metal) and H₂ molecules.", "Magnetism: no moments survive from a start with parallel spins.", "Band gap (RPBE): 3.31 eV, indirect, from a point near k = (0, 0, 0.17) to a point near k = (0.43, 0.37, 0.01). The least direct gap is 3.97 eV, at a point near k = (0, 0, 0.29). Here k is in the reciprocal axes of the conventional cell."]}, "run_times": {"this_calculation": ["RPBE single point, 3 runs (12 atoms): from 6 s (54 k-points, spin-polarised) to 6 s (224 k-points) on 4 vCPUs (Intel Xeon), summing to 18 s.", "RPBE relaxation, 2 runs (12 atoms, 5 steps): 5 s (45 k-points) and 6 s (54 k-points) on 4 vCPUs (Intel Xeon).", "RPBE single point with band energies, 4 runs (12 atoms, 54 k-points): from 4 s (bands at 20 k-points) to 8 s (bands at 88 k-points) on 4 vCPUs (Intel Xeon), summing to 21 s.", "Together these used 3.3 vCPU-minutes."]}}